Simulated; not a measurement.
{"formula": "TmNi2B2C", "space_group": "I4/mmm", "property": "sound speeds, the Debye temperature, and rough estimates of the thermal conductivity", "method": {"name": "Christoffel's equation for sound, starting from the crystal as relaxed in revPBE+D3", "program": "dft", "run_in": "revPBE+D3", "by_quantity": ["Debye temperature, longitudinal speed of sound, transverse speed of sound: revPBE+D3, from the elastic constants"], "in_general": "The elastic constants, from strained cells in the ground state's own method, give the speeds and the Debye temperature. Cahill's model gives the conductivity of a glass, and Slack's formula a rough one for the crystal, with no scattering calculated and the anharmonicity guessed from Poisson's ratio. In our test on 51 measured crystals, with r²SCAN's elastic constants, Slack's was typically off by a factor of 2.6, either way. The ground state's own program gives the stresses. Our own scripts fit the elastic constants to them, and apply the published formulas.", "caveats": ["Our PAW files hold the 4f electrons of Tm in the core, as those of a trivalent ion, so its 4f moments and levels are left out unless a method treats that shell by name."]}, "structure": {"cell": {"a": 3.453, "c": 10.401}, "sites": [["Tm", "2a", 0, 0, 0], ["Ni", "4d", 0, 0.5, 0.25], ["B", "4e", 0, 0, 0.3575], ["C", "2b", 0, 0, 0.5]], "relaxed_in": "revPBE+D3", "starting_structure": "a calculated one from the Materials Project"}, "values": {"longitudinal_sound_speed_of_a_polycrystal_in_km/s": 6.0, "shear_sound_speed_of_a_polycrystal_in_km/s": 3.06, "Debye_mean_of_the_sound_speeds_in_km/s": 3.37, "highest_sound_speed_in_any_direction_in_km/s": 6.76, "lowest_sound_speed_in_any_direction_in_km/s": 2.67, "acoustic_impedance_of_a_polycrystal_in_MRayl": 51.4, "Debye_temperature_from_the_elastic_constants_in_K": 461, "least_lattice_thermal_conductivity_at_300_K_by_Cahill's_model_in_W/(m_K)": 1.19, "lattice_thermal_conductivity_at_300_K_by_Slack's_formula_in_W/(m_K)": null}, "notes_on_the_results": {"notes": ["Sound, from the elastic constants by the DFT code's revPBE+D3: in a polycrystal 6.00 km/s lengthwise and 3.06 in shear, from a bulk modulus of 202 GPa, a shear modulus of 80.1 GPa and a density of 8.57 g/cm³. Its acoustic impedance is 51.4 MRayl.", "The three waves' speeds in km/s are 5.88, 4.30 and 2.67 along a; 5.99, 2.67 and 2.67 along c. Over all directions they range from 2.67 to 6.76.", "Debye temperature: 461 K, from a mean speed of 3.37 km/s, which is over the single crystal's directions and weights the slowest waves most.", "Cahill's model gives 1.19 W/(m K) at 300 K for the conductivity that its lattice would have as a glass, which is roughly the least that it could have.", "In revPBE+D3 it is a metal, whose electrons carry and scatter heat, so Slack's estimate is left out."]}, "run_times": {"this_calculation": ["revPBE+D3 relaxation in a fixed cell for the elastic constants, 4 runs (6 atoms, 20×20×20 k-mesh): from 32 s (5 steps) to 59 s (4 steps) on 16 vCPUs (AMD EPYC), summing to 3.0 min."]}}